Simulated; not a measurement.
{"formula": "CaAu8Sn3", "space_group": "R3m", "property": "optical response and colour of a metal", "method": {"name": "r²SCAN", "program": "dft", "known_error": "In our tests on 21 metals, its reflectance near 633 nm missed the measured one by 4 percentage points in the median, but by 19 to 28 in copper, TiN and AuAl₂, and in an earlier test by 38 in VN."}, "notes": ["The spectrum is that of independent particles, without local fields or spin–orbit coupling. The free electrons' damping isn't calculated, but taken as 0.1 eV. The transitions between bands are smeared by 0.1 eV, and their lifetimes, which would smooth peaks and dips, are left out.", "A reflectance is a flat surface's at normal incidence, and the colour is that of its mirror reflection in daylight. They and ε are means over polarisations. The film is free-standing and has that mean ε, and the sunlight is AM1.5G. The sphere is far smaller than the wavelength, and a value for a range is a mean over photon energy.", "r²SCAN puts the filled d bands of Au too high, so any transitions from them begin too low, in a true metal by some tenths of an eV.", "The lowest plasmon is taken as the first energy at which ε₁ rises through zero with an ε₂ under 2, or under 5 if that zero is sharp. The strongest peak of energy loss can lie far higher. Over 8 eV ε₁ often grazes zero, so the plasmon can be many eV wide, and another zero could have counted. Its energy hasn't been tested against measurement."], "values": {"unscreened_plasma_energy_of_free_electrons_eV": 3.14, "least_unscreened_plasma_energy_over_polarisations_eV": 3.01, "polarisation_of_plasmon_and_onset": "none, as they are those of the mean ε", "lowest_plasmon_eV": 11.63, "interband_onset_eV": null, "reflectance_percent": {"450 nm": 56, "550 nm": 63, "633 nm": 64, "650 nm": 64}, "permittivity_at_633_nm": {"ε1": -8.6, "ε2": 23}, "interband_ε2": {"0.5 eV": 124, "0.75 eV": 68, "1 eV": 60, "1.25 eV": 35, "1.5 eV": 28, "2 eV": 23, "3 eV": 13, "5 eV": 6.0}, "plasmonic_quality_−ε1/ε2_at_633_nm": 0.37, "colour_CIELAB": {"L*": 83, "a*": 0, "b*": 5, "C*": 5}, "sunlight_absorbed_by_an_opaque_piece_percent": 34, "daylight_through_a_10_nm_film_percent": 22, "width_of_hyperbolic_range_eV": 0.0, "absorption_of_a_small_sphere_in_water_um2_per_um3": {"400 to 700 nm": 16, "700 to 1350 nm": 4.0}, "mean_interband_ε2_from_800_to_2500_nm": 56}, "structure": {"cell": {"a": 5.589, "c": 27.656}, "sites": [["Ca", "3a", 0, 0, 0], ["Au", "3a", 0, 0, 0.1891], ["Au", "3a", 0, 0, 0.6882], ["Au", "9b", 0.166, 0.834, 0.2731], ["Au", "9b", 0.1674, 0.8326, 0.7709], ["Sn", "3a", 0, 0, 0.3867], ["Sn", "3a", 0, 0, 0.5057], ["Sn", "3a", 0, 0, 0.8716]], "relaxed_in": "r²SCAN", "starting_structure": "a calculated one from the Alexandria database"}, "ground_state": {"method": "r²SCAN", "program": "dft", "energy_above_hull_meV_per_atom": 112, "magnetic_order": "none"}, "notes_on_the_results": {"notes": ["The free electrons' plasma energy is 3.14 eV (3.2 across c and 3.0 along c). The mean ε₁ first rises through zero at 0.21 eV, but with an ε₂ of 268 that is too damped to count as a plasmon. The lowest zero that is sharp, or has little loss, is the plasmon at 11.63 eV.", "The mean ε₂ of the transitions between bands is already over 1 at 0.3 eV, the lowest energy that is looked at, so no onset is given. A clear window, in which it stays under 1 just above the plasmon, is looked for only where the plasmon lies under 5 eV.", "At 633 nm, depending on the polarisation, it reflects 65% across c and 62% along c, a contrast of 2 points by the unrounded values.", "The absorption of a small sphere of it in water has no strong, clear peak between 0.5 and 5 eV, but rises to 87 μm² per μm³ by 5 eV. The sphere's plasmon needs ε₁ near −3.5 and a small ε₂."]}, "run_times": {"this_property": ["r²SCAN single point with independent-particle optics (12 atoms, 256 k-points, 180 bands, k·p interpolation between the k-points): 2.7 min on 4 vCPUs (Intel Xeon)."]}}